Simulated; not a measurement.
{"formula": "Cs2RuBr2Cl4", "space_group": "I4/mmm", "property": "relaxed structure and formation energy", "method": {"name": "r²SCAN+rVV10", "program": "dft"}, "notes": ["A learned potential took the relaxation's first steps, and DFT finished it. No distortion of lower symmetry was looked for, except any that an order of spins or orbitals brings, so the crystal may be unstable against one.", "The hull is built from a list of measured and predicted phases of these elements, in the same method. Most of those were relaxed by a learned potential and then loosely by DFT, which in a few left the potential's cell as it was.", "In our tests the cohesive energies of 22 transition metals missed by 0.4 eV per atom on average, and a compound carries its elements' errors in proportion.", "The formation energy is relative to bcc Cs, hcp Ru, solid Br₂ and Cl₂ molecules.", "Our list of phases has no other structure of this formula, so none was compared.", "Its gap is called direct or indirect in the zone of the magnetic cell, which is twice as large as the crystal's primitive cell and folds its bands.", "Without a U, the gap in r²SCAN+rVV10 of a compound with moments on an open d shell can be several times too narrow.", "The calculation leaves out spin–orbit coupling, which is strong on Ru, and can change or remove the moments, and with them the order and any gap.", "r²SCAN+rVV10 can choose the wrong magnetic order, or give one to a crystal that really has none."], "caution": "Some of these results are doubtful; see the notes after them.", "values": {"formation_energy_eV_per_atom": -1.483, "energy_above_hull_meV_per_atom": 1, "cohesive_energy_eV_per_atom": 3.31, "band_gap_eV": 0.42, "gap_is_direct": false, "least_direct_gap_eV": 0.46, "density_g_per_cm3": 4.08, "volume_Å3_per_atom": 30.19, "magnetic_order": "antiferromagnetic", "kind_of_order_is_decided_in_this_method": false, "net_moment_μB_per_formula_unit": 0.0, "dimensions_of_bonding": 3, "is_polar": false, "nearest_neighbours_Å": {"Ru–Cl": 2.34, "Ru–Br": 2.51, "Cs–Cl": 3.63}, "neighbours": {"Cs": "8 Cl at 3.63 Å and 4 Br at 3.68 Å [CsCl₈Br₄ cuboctahedron]", "Ru": "4 Cl at 2.34 Å and 2 Br at 2.51 Å [RuCl₄Br₂ octahedron]", "Br": "1 Ru at 2.51 Å and 4 Cs at 3.68 Å", "Cl": "1 Ru at 2.34 Å and 4 Cs at 3.63 Å"}, "lowest_mixture_of_other_formulas": [{"formula": "Cs2RuCl6", "space_group": "Fm-3m", "share_of_atoms": 0.667, "formation_energy_eV_per_atom": -1.617, "structure_is_by_analogy": true}, {"formula": "Cs2RuBr6", "space_group": "Fm-3m", "share_of_atoms": 0.333, "formation_energy_eV_per_atom": -1.218, "structure_is_from": "Alexandria"}], "energy_above_that_mixture_meV_per_atom": 1}, "structure": {"cell": {"a": 7.354, "c": 10.05}, "sites": [["Cs", "4d", 0, 0.5, 0.25], ["Ru", "2a", 0, 0, 0], ["Br", "4e", 0, 0, 0.2494], ["Cl", "8h", 0.2249, 0.2249, 0]], "relaxed_in": "r²SCAN+rVV10", "before_relaxation": {"source": "a calculated one from the Alexandria database", "space_group": "I4/mmm", "cell": {"a": 7.658, "c": 10.416}, "sites": [["Cs", "4d", 0, 0.5, 0.25], ["Ru", "2a", 0, 0, 0], ["Br", "4e", 0, 0, 0.2415], ["Cl", "8h", 0.2178, 0.2178, 0]]}}, "notes_on_the_results": {"notes": ["The magnetic order is undecided, since the lowest states are too close to rank with confidence."], "on_the_method": {"known_error": "On compounds with a large volume per atom in our tests, it missed measured formation enthalpies by 0.06 eV per atom and volumes by 1.7% on average. Its competing phases and elements may have used any of our builds. Put on one zero, their energies agreed within 0.13 meV per atom in nine of ten, but about one magnetic run in fifty ended in another state."}}, "run_times": {"relaxation_and_ground_state": ["The learned potential PET-MAD, first guess at the structure, which DFT may not use (9 atoms): 10 s on 4 vCPUs (AMD EPYC).", "r²SCAN+rVV10 single point, 4 runs (9 atoms, spin-polarised): from 30 s (75 k-points, light settings) to 52 s (45 k-points) on 4 vCPUs (Intel Xeon), summing to 2.5 min.", "r²SCAN+rVV10 single point, 3 runs (spin-polarised): from 13 s (9 atoms, 256 k-points, light settings) to 43 s (18 atoms, 64 k-points, light settings) on 16 vCPUs (Intel Xeon), summing to 75 s.", "r²SCAN+rVV10 relaxation (9 atoms, 5×5×5 k-mesh, spin-polarised, 7 steps): 67 s on 16 vCPUs (Intel Xeon).", "r²SCAN+rVV10 single point, 5 runs (9 atoms, light settings): from 10 s (5×5×5 k-mesh) to 28 s (128 k-points, spin-polarised) on 4 vCPUs (Intel Xeon), summing to 94 s.", "r²SCAN+rVV10 single point, 8 runs (spin-polarised): from 12 s (18 atoms, 64 k-points, light settings) to 2.2 min (36 atoms, 64 k-points) on 16 vCPUs (Intel Xeon), summing to 6.3 min.", "r²SCAN+rVV10 relaxation, 4 runs (spin-polarised): from 9 s (18 atoms, 32 k-points, 5 steps) to 73 s (36 atoms, 16 k-points, 5 steps) on 16 vCPUs, summing to 1.9 min.", "r²SCAN+rVV10 single point with band energies, 2 runs (18 atoms, 72 k-points, spin-polarised): 25 s (bands at 25 k-points) and 81 s (bands at 91 k-points) on 16 vCPUs (Intel Xeon).", "Together these used 3.6 vCPU-hours."]}}